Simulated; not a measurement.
{"formula": "CaAg2", "space_group": "P6/mmm", "property": "electric field gradients and quadrupole couplings", "method": {"name": "r²SCAN", "program": "dft", "known_error": "In our tests on 74 crystals, 83 quadrupole couplings of various elements lay typically 10% from the measured ones, and within 25% four times in five, though small ones can be far off."}, "notes": ["The gradients are for atoms at rest. Vzz is the tensor's principal value of largest size. A coupling is the size of eQVzz/h, for the isotope's tabulated quadrupole moment Q (Stone, IAEA, INDC(NDS)-0833, 2021)."], "caution": "Some of these results are doubtful; see the notes after them.", "structure": {"cell": {"a": 4.723, "c": 3.62}, "sites": [["Ca", "1a", 0, 0, 0], ["Ag", "2d", "1/3", "2/3", 0.5]], "relaxed_in": "r²SCAN", "starting_structure": "a calculated one from the Alexandria database"}, "values": {"sites": {"Ca": {"Vzz_1e21_V_per_m2": -0.22, "asymmetry": 0.0, "Vzz_axis": "along c (towards a neighbouring Ca)", "isotope": "43Ca", "quadrupole_coupling_size_MHz": 0.221, "highest_NQR_line_MHz": 0.047}, "Ag": {"Vzz_1e21_V_per_m2": 7.31, "asymmetry": 0.0}}}, "ground_state": {"method": "r²SCAN", "program": "dft", "energy_above_hull_meV_per_atom": 31, "magnetic_order": "none"}, "notes_on_the_results": {"notes": ["At Ca, a coarser mesh of k-points changes the gradient by 10%.", "At Ag, a coarser mesh of k-points may change the gradient by up to a quarter, or by 0.04 × 10²¹ V/m² where it is small.", "The remaining notes are on the crystal's structure and ground state.", "The crystal lies 31 meV per atom above another structure of this formula, one from the Materials Project in space group Imma."]}, "run_times": {"this_property": ["r²SCAN single point with electric field gradients (3 atoms, 17,856 k-points): 11 s on 16 vCPUs (Intel Xeon).", "r²SCAN single point with electric field gradients (3 atoms, 6,647 k-points): 16 s on 4 vCPUs (Intel Xeon).", "Together these used 4.0 vCPU-minutes."]}}